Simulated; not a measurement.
{"formula": "BaMnAm2S5", "space_group": "I4/mcm", "property": "magnetic ground state among collinear orders", "method": {"name": "r²SCAN", "program": "dft", "known_error": "On compounds of Ce, Yb and the actinides in our tests, it told rightly whether a magnet has a net moment or is an antiferromagnet in 29 of 41, and gave moments to 30 of 43 that have no magnetic order."}, "notes": ["The moments are spins alone, and a site's is that within a sphere whose radius is about 0.4 of its atom's shortest bond.", "A label such as S1 counts that element's sites, in the structure's order.", "The values with spin–orbit coupling rest on a further run, with no atom moved and the spins started along c. All the others leave it out.", "The polarisation is averaged over about 0.1 eV.", "Nearly all the compounds of Am from which the hull is built are copies of like elements' compounds, so a missing competing phase is likelier than usual.", "A partly filled 5f shell has several states in r²SCAN, and a calculation can end in one that is up to 0.1 eV per atom above the lowest, with another gap and another ranking of the magnetic orders. In our tests against measurement, r²SCAN bound trivalent americium too weakly, by about 0.8 eV for each Am atom, and tetravalent by 0.4. So it can make americium divalent where it really isn't.", "The moments on americium are the spins alone, without the orbital moment. In trivalent americium, the usual kind, the orbital moment cancels the spin, so americium may really have no moment.", "Without a U, r²SCAN can turn an insulating sulfide or selenide with moments into a metal, as r²SCAN did GaV₄S₈ in our tests, though most such metals had no gap in HSE06 either.", "r²SCAN can give a metal moments that are too large, or that the real one lacks, and can choose the wrong order."], "caution": "Some of these results are doubtful; see the notes after them.", "structure": {"cell": {"a": 7.826, "c": 13.731}, "sites": [["Ba", "4a", 0, 0, 0.25], ["Mn", "4b", 0, 0.5, 0.25], ["Am", "8h", 0.1633, 0.6633, 0], ["S", "4c", 0, 0, 0], ["S", "16l", 0.151, 0.651, 0.3652]], "relaxed_in": "r²SCAN", "starting_structure": "a guess, made by putting other elements into another crystal's structure, with its cell estimated from like compounds, by learned potentials and a fit to DFT's volumes"}, "values": {"magnetic_order": "ferromagnetic", "kind_of_order_is_decided_in_this_method": true, "net_moment_μB_per_formula_unit": 17.0, "magnetisation_T": 0.94, "site_moments_μB": {"Mn": 3.82, "Am": 6.01, "S1": -0.14, "S2": -0.03}, "spin_polarisation_at_fermi_level_percent": 100, "whole_band_gap_of_the_insulating_spin_eV": 2.04, "with_spin_orbit": {"sizes_of_spin_moments_μB": {"Mn": 3.84, "Am": 5.78}, "net_spin_moment_μB_per_formula_unit": 16.68}, "without_it_on_the_same_k_points": {"sizes_of_spin_moments_μB": {"Mn": 3.82, "Am": 6.01}, "net_spin_moment_μB_per_formula_unit": 17.0}, "list_of_orders": [{"order": "parallel spins", "energy_meV_per_magnetic_atom": 0}, {"order": "spins opposed in none of the Am–Am pairs at 3.61 Å, half of the Am–Mn pairs at 3.88 Å, half at 5.07 Å, all of the Mn–Mn pairs at 5.53 Å and none of the Am–Am pairs at 5.86 Å", "energy_meV_per_magnetic_atom": 25}, {"order": "spins opposed in none of the Am–Am pairs at 3.61 Å, half of the Am–Mn pairs at 3.88 Å, half at 5.07 Å, none of the Mn–Mn pairs at 5.53 Å and none of the Am–Am pairs at 5.86 Å", "energy_meV_per_magnetic_atom": 27}, {"order": "Am opposed to Mn (spins opposed in none of the Am–Am pairs at 3.61 Å, all of the Am–Mn pairs at 3.88 Å, all at 5.07 Å, none of the Mn–Mn pairs at 5.53 Å and none of the Am–Am pairs at 5.86 Å)", "energy_meV_per_magnetic_atom": 74}, {"order": "spins opposed in none of the Am–Am pairs at 3.61 Å, half of the Am–Mn pairs at 3.88 Å, all at 5.07 Å, half of the Mn–Mn pairs at 5.53 Å and all of the Am–Am pairs at 5.86 Å", "energy_meV_per_magnetic_atom": 78}]}, "ground_state": {"method": "r²SCAN", "program": "dft", "energy_above_hull_meV_per_atom": 26}, "notes_on_the_results": {"notes": ["By their coarse meshes of k-points, the list's energies can be several meV off.", "The pairs that S bridges at over 140° are Am–S–Mn at 5.07 Å (179°); and Am–S–Am at 5.86 Å (180°).", "This is the lowest state found from 15 collinear starts. The list's distances and energies, per Mn or Am atom, are from rougher runs with fewer k-points, on the structure relaxed from parallel spins. With the two compared states relaxed and with the full k-points, the best other state lies 16.1 meV per Mn or Am atom higher. The list leaves out further states, from +42 up.", "It is a half-metal, with its gap in the minority spin. r²SCAN puts the filled 5f levels of americium too high and the empty ones too low, which can close a gap, and then makes its magnetic order and spin polarisation unreliable."]}}